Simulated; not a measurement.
{"formula": "LaSi2P6", "space_group": "Cmc2_1", "property": "point defect", "of": {"defect": "S on P's site", "site": ["P", "8b", 0.2053, 0.1233, 0.0386]}, "method": {"name": "DD-RSH-CAM supercell at one k-point, with the atoms held where r²SCAN left them after a search in PBEsol, and corrected for its size", "program": "VASP 6.6.1, with our DFT code for the band gap and the permittivities, and pydefect 0.10.1 for the correction", "known_error": "Seventeen donors' levels were 0.19 eV from measured ones on average, but the six deeper than 0.1 eV were 0.4 off and the worst 1.7."}, "notes": ["Charges from +1 to −1 were calculated, in a supercell of 72 atoms whose images lie 10.2 Å apart. There, at one mean-value k-point, away from Γ, VASP relaxed 13 defect structures with PBEsol, and then, with r²SCAN, the best at each charge that the defect held. A relaxation stops, often at its first step in the second functional, once it is predicted to gain under 4 meV more in the first or 8 meV in the second, and that gain is counted. One that runs out of steps may have up to 50 meV left. The size correction (after Kumagai and Oba) uses a static permittivity of 13.4 to 15.2 by axis. Of three sites it is on the one that is lowest at a charge of +1, by 0.75 and 1.69 eV in PBEsol. Its other charges were started only there, and on another site its levels may differ. Of the 16 sites that P has, only three were calculated.", "Only the nearest neighbours are listed, so longer bonds may be left out."], "caution": "Some of these results are doubtful; see the notes after them.", "structure": {"cell": {"a": 10.183, "b": 28.373, "c": 10.474}, "sites": [["La", "4a", 0, 0.0413, 0], ["La", "4a", 0, 0.234, 0.4611], ["La", "4a", 0, 0.31, 0.9804], ["La", "4a", 0, 0.4187, 0.575], ["Si", "8b", 0.1608, 0.0807, 0.3981], ["Si", "8b", 0.1707, 0.4336, 0.2164], ["Si", "8b", 0.1712, 0.1785, 0.1899], ["Si", "8b", 0.1772, 0.1649, 0.8569], ["P", "4a", 0, 0.0429, 0.2981], ["P", "4a", 0, 0.0774, 0.7182], ["P", "4a", 0, 0.1554, 0.7239], ["P", "4a", 0, 0.2267, 0.1732], ["P", "4a", 0, 0.3173, 0.6979], ["P", "4a", 0, 0.3455, 0.3666], ["P", "4a", 0, 0.4257, 0.9362], ["P", "4a", 0, 0.4683, 0.113], ["P", "8b", 0.1537, 0.0478, 0.5964], ["P", "8b", 0.1553, 0.3547, 0.223], ["P", "8b", 0.1604, 0.458, 0.8238], ["P", "8b", 0.1653, 0.2669, 0.6898], ["P", "8b", 0.1995, 0.4707, 0.4014], ["P", "8b", 0.2035, 0.156, 0.3953], ["P", "8b", 0.2053, 0.1233, 0.0386], ["P", "8b", 0.2063, 0.2415, 0.8851]], "relaxed_in": "r²SCAN", "starting_structure": "a calculated one from the Materials Project"}, "values": {"host_band_gap_eV": 1.43, "stable_charges": [1, -1], "further_charges_may_be_stable": true, "transition_levels": [{"charges": "+1/-1", "above_valence_band_eV": 1.28, "below_conduction_band_eV": 0.15}]}, "ground_state": {"method": "r²SCAN", "program": "our DFT code", "energy_above_hull_meV_per_atom": 0, "magnetic_order": "none"}, "notes_on_the_results": {"notes": ["VASP then ran DD-RSH-CAM on two of the defect's structures and on the perfect cell, with the atoms held. Those are the states that were stable in r²SCAN or might become so, and the hybrid hasn't tested any other charge. The valence-band top is the perfect cell's highest level, moved by r²SCAN's step from its k-point to the true top, and the gap of 1.4 eV is DD-RSH-CAM's by our DFT code. DD-RSH-CAM's share of exact exchange falls from 100% at short range to 9% at long range, which is the inverse of the crystal's electronic permittivity, and is half way between at 0.4 Å.", "As the Fermi level rises through the gap, the defect's charge goes from +1 to −1. (+1/−1) lies 1.28 eV above the valence-band top and 0.15 eV below the conduction-band bottom. It takes more than one electron at once, but there the charge 0 lies 0.09 eV higher by a hydrogen-like estimate, so near that a negative U isn't shown.", "Counting from the valence-band top, the study from r²SCAN's energies, in HSE06's gap of 1.5 eV, has (+1/−1) at 1.26 eV. That puts (+1/−1) 0.19 eV below HSE06's conduction-band bottom.", "At a charge of +1, it has 2 Si at 2.25 Å, where P had 2 Si at 2.26 Å. At a charge of −1, it has 1 Si at 2.12 Å, where P had 2 Si at 2.26 Å (of which 1 Si is now 3.08 Å away), and lies 0.8 Å off the site.", "Much of the conduction-band bottom lies on La, whose 4f levels r²SCAN misplaces, so the defect's levels are less sure than usual.", "The remaining notes are on the crystal's structure and ground state.", "At its size, the gap in r²SCAN is typically 20 to 40% too narrow, by our tests, and can be under half the real one."]}, "run_times": {"this_property": ["Our DFT code, r²SCAN DFPT permittivity and Born charges with their ground state (72 atoms, 3×3×3 k-mesh, further k-points of its own for the field's response): 8.7 min on 16 vCPUs (AMD EPYC).", "Our DFT code, RPA@r²SCAN dielectric matrix at one q-point with its ground state (72 atoms, 1 k-point, 6,312 empty bands, 100 eV screening cutoff): 15 min on 16 vCPUs (AMD EPYC).", "Our DFT code, DD-RSH-CAM single point (72 atoms, 6 k-points): 10 min on 32 vCPUs (AMD EPYC).", "Our DFT code, DD-RSH-CAM's screened stand-in single point with band energies (72 atoms, 6 k-points, bands at 3 k-points): 47 min on 32 vCPUs (AMD EPYC).", "Our DFT code, r²SCAN single point (72 atoms, 15 k-points): 26 s on 16 vCPUs (AMD EPYC).", "Our DFT code, HSE06 single point with band energies (72 atoms, 6 k-points, bands at 3 k-points): 45 min on 32 vCPUs (AMD EPYC).", "Our DFT code, r²SCAN single point with band energies (72 atoms, 15 k-points, bands at 4 k-points): 34 s on 16 vCPUs (AMD EPYC).", "Our DFT code, r²SCAN DFPT Γ-point phonons, permittivity and Born charges with their ground state (72 atoms, 3×3×3 k-mesh, further k-points of its own for the field's response): 34 min on 16 vCPUs (AMD EPYC).", "pydefect, finite-size charge corrections, 14 runs: 3 s each on 4 vCPUs (AMD EPYC), summing to 42 s.", "Its runs, timed or not, include those on the perfect crystal, and the semilocal search for the defect's structures."]}}